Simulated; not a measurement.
{"formula": "CdSnP2", "space_group": "I-42d", "property": "sound speeds, the Debye temperature, and rough estimates of the thermal conductivity", "method": {"name": "Christoffel's equation for sound, starting from the crystal as relaxed in revPBE", "program": "dft", "run_in": "revPBE", "by_quantity": ["Debye temperature, longitudinal speed of sound, transverse speed of sound: revPBE, from the elastic constants"], "in_general": "The elastic constants, from strained cells in the ground state's own method, give the speeds and the Debye temperature. Cahill's model gives the conductivity of a glass, and Slack's formula a rough one for the crystal, with no scattering calculated and the anharmonicity guessed from Poisson's ratio. In our test on 51 measured crystals, with r²SCAN's elastic constants, Slack's was typically off by a factor of 2.6, either way. The ground state's own program gives the stresses. Our own scripts fit the elastic constants to them, and apply the published formulas."}, "values": {"longitudinal_sound_speed_of_a_polycrystal_in_km/s": 4.47, "shear_sound_speed_of_a_polycrystal_in_km/s": 2.5, "Debye_mean_of_the_sound_speeds_in_km/s": 2.75, "highest_sound_speed_in_any_direction_in_km/s": 4.77, "lowest_sound_speed_in_any_direction_in_km/s": 2.0, "acoustic_impedance_of_a_polycrystal_in_MRayl": 20.3, "Debye_temperature_from_the_elastic_constants_in_K": 274, "least_lattice_thermal_conductivity_at_300_K_by_Cahill's_model_in_W/(m_K)": 0.56, "lattice_thermal_conductivity_at_300_K_by_Slack's_formula_in_W/(m_K)": 4.5}, "structure": {"cell": {"a": 6.027, "c": 11.798}, "sites": [["Cd", "4a", 0, 0, 0], ["Sn", "4b", 0, 0, 0.5], ["P", "8d", 0.2575, 0.25, 0.125]], "relaxed_in": "revPBE", "starting_structure": "a calculated one from the Materials Project"}, "notes_on_the_results": {"notes": ["Sound, from the elastic constants by the DFT code's revPBE: in a polycrystal 4.47 km/s lengthwise and 2.50 in shear, from a bulk modulus of 53.1 GPa, a shear modulus of 28.3 GPa and a density of 4.54 g/cm³. Its acoustic impedance is 20.3 MRayl.", "The three waves' speeds in km/s are 4.15, 2.90 and 2.86 along a; 4.11, 2.90 and 2.90 along c. Over all directions they range from 2.00 to 4.77.", "Debye temperature: 274 K, from a mean speed of 2.75 km/s, which is over the single crystal's directions and weights the slowest waves most.", "Cahill's model gives 0.56 W/(m K) at 300 K for the conductivity that its lattice would have as a glass, which is roughly the least that it could have.", "Slack's formula gives 4.5 W/(m K) at 300 K, for 8 atoms in the primitive cell and a Grüneisen parameter of 1.62, which is only guessed from Poisson's ratio, 0.27. No scattering of phonons was calculated."]}, "run_times": {"this_calculation": ["revPBE relaxation in a fixed cell for the elastic constants, 4 runs (8 atoms, 11×11×11 k-mesh): from 32 s (5 steps) to 51 s (4 steps) on 16 vCPUs (AMD EPYC), summing to 2.8 min."]}}